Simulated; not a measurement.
{"formula": "CaRu2GeC", "space_group": "Cmcm", "property": "plasma frequency and Fermi velocity", "method": {"name": "r²SCAN", "program": "The DFT code and BoltzTraP2 26.3.1", "known_error": "In our tests on 28 metals, its plasma frequencies missed the measured ones by 13% in the median and were mostly too high, most of all in the magnets Fe and FeSn, at 1.7 and 2.6 times the measured."}, "notes": ["BoltzTraP2 interpolated the bands from 605 irreducible k-points. The sums over the Fermi surface are at 300 K, without spin–orbit coupling. The plasma frequency is Drude's, unscreened. All electrons are taken to have one mean free path λ, which isn't calculated. Correlations that make electrons heavier are left out."], "values": {"plasma_frequency_eV": 3.61, "rms_fermi_velocity_1e5_m_per_s": 3.35, "resistivity_times_mean_free_path_1e-16_ohm_m2": 13.4, "lowest_plasma_frequency_eV": 2.83, "highest_plasma_frequency_eV": 3.96, "resistivity_times_mean_free_path_along_best_axis_1e-16_ohm_m2": 11.1, "resistivity_times_mean_free_path_along_worst_axis_1e-16_ohm_m2": 21.9}, "structure": {"cell": {"a": 3.931, "b": 10.971, "c": 7.295}, "sites": [["Ca", "4c", 0, 0.4556, 0.25], ["Ru", "8f", 0, 0.1629, 0.0556], ["Ge", "4c", 0, 0.731, 0.25], ["C", "4a", 0, 0, 0]], "relaxed_in": "r²SCAN", "starting_structure": "a calculated one, made by putting other elements into a structure from the Materials Project or the Crystallography Open Database and relaxing it with the learned potential PET-OMat"}, "ground_state": {"method": "r²SCAN", "program": "dft", "energy_above_hull_meV_per_atom": 49, "magnetic_order": "none"}, "notes_on_the_results": {"notes": ["The plasma frequency is 3.96 eV along a, 3.92 along c and 2.83 along b, with a root mean square of 3.61. On their own k-mesh, these sums have 0.70 states per eV and atom at the Fermi level.", "The resistivity times λ is 11.1 × 10⁻¹⁶ Ω m² along c, 11.4 along a and 21.9 along b, with a harmonic mean of 13.4."]}, "run_times": {"this_property": ["r²SCAN single point with band energies, 5 runs (10 atoms, 300 k-points): from 9 s (bands at 102 k-points) to 17 s (bands at 320 k-points) on 16 vCPUs (AMD EPYC), summing to 65 s.", "BoltzTraP2, band interpolation and Boltzmann transport, 3 runs (10 atoms, 7 bands): from 3 s (102 irreducible k-points) to 4 s (605 irreducible k-points) on 4 vCPUs (Intel Xeon), summing to 10 s.", "Together these used 18 vCPU-minutes."]}}